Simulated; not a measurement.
{"formula": "C16H20CoN14S2", "space_group": "P-1", "property": "surface energy and band edges", "of": {"face": "(0 1 0)", "termination": "H (out of 3 H), with 2 H (out of H2N2) at 0.36 Å, C (out of CH) at 0.78 Å, C at 1.20 Å, H (out of CH) at 1.49 Å, 2 N (out of H2N2) at 1.88 Å, 2 H (out of 3 H) at 2.18 Å and CHN at 2.37 Å beneath it as cut"}, "method": {"name": "r²SCAN+rVV10 on a slab, with HSE06 for the band edges that are marked so", "program": "dft", "known_error": "Magnets with a gap are untested, and on ten faces of other crystals ionisation energies were on average 0.8 eV too low in r²SCAN and 0.4 eV off in HSE06, and up to 1.7 and 1.1 too low."}, "notes": ["The slab was started in the crystal's magnetic order, and no other was tried at the face.", "Layers, chains or molecules can stay where the learned potential left them, with forces under the limit, so the outer atoms' moves are unsure.", "The moments are sizes, for each element's outermost atoms, however deep those lie. Each is within a sphere whose radius is about 0.4 of its atom's shortest bond, so a change in that bond at the face changes the value by that alone.", "The cut isn't flat, but goes round some atoms.", "The cut breaks no bond between nearest neighbours.", "The slab's atoms weren't shaken in DFT, so any distortion that orders the orbitals at the face may have been missed. In our tests with a U on six faces whose ions have a choice of orbitals, shaking lowered two surface energies, by 12 and 23%.", "The slab is bare and stoichiometric. A learned potential (PET-OMat) chose its cut and starting positions, from which r²SCAN+rVV10 relaxed it, with its middle held. A reconstruction may have been missed.", "The remaining notes are on the crystal's structure and ground state.", "Without a U, the gap in r²SCAN+rVV10 of a compound with moments on an open d shell can be several times too narrow.", "r²SCAN+rVV10 can choose the wrong magnetic order, or give one to a crystal that really has none."], "caution": "The crystal's structure or ground state is in some doubt; see the notes after the results.", "structure": {"cell": {"a": 7.621, "b": 8.344, "c": 9.677, "alpha": 77.61, "beta": 72.36, "gamma": 67.26}, "sites": [["Co", "1a", 0, 0, 0], ["C", "2i", 0.1395, 0.3248, 0.8618], ["C", "2i", 0.168, 0.0296, 0.2464], ["C", "2i", 0.1742, 0.1763, 0.6977], ["C", "2i", 0.2267, 0.4906, 0.4013], ["C", "2i", 0.3408, 0.69, 0.8479], ["C", "2i", 0.3516, 0.3383, 0.4877], ["C", "2i", 0.3507, 0.5466, 0.2577], ["C", "2i", 0.4632, 0.7916, 0.9624], ["N", "2i", 0.082, 0.0702, 0.1543], ["N", "2i", 0.1041, 0.1859, 0.8404], ["N", "2i", 0.2255, 0.4013, 0.741], ["N", "2i", 0.2469, 0.3044, 0.6374], ["N", "2i", 0.2915, 0.8144, 0.9323], ["N", "2i", 0.3865, 0.339, 0.0976], ["N", "2i", 0.4678, 0.4022, 0.1702], ["H", "2i", 0.1076, 0.365, 0.9682], ["H", "2i", 0.1157, 0.4535, 0.3798], ["H", "2i", 0.1529, 0.6038, 0.4633], ["H", "2i", 0.1729, 0.0825, 0.6368], ["H", "2i", 0.2448, 0.6631, 0.8009], ["H", "2i", 0.2571, 0.6481, 0.1938], ["H", "2i", 0.4015, 0.2181, 0.4372], ["H", "2i", 0.4535, 0.5971, 0.2755], ["H", "2i", 0.4806, 0.362, 0.4932], ["H", "2i", 0.4757, 0.8696, 0.0322], ["S", "2i", 0.2912, 0.9674, 0.37]], "relaxed_in": "r²SCAN+rVV10", "starting_structure": "a measured one from the Crystallography Open Database", "slab": {"atoms": 159, "thickness_A": 22.9, "surface_cell": {"a": 7.62, "b": 9.68, "gamma": 107.6}}}, "values": {"surface_energy_J_per_m2": 0.17, "ionisation_energy_eV": 4.04, "electron_affinity_eV": 2.51, "ionisation_energy_hse06_eV": 5.06, "electron_affinity_hse06_eV": 1.2, "gap_at_face_eV": 1.53, "tensile_surface_stress_averaged_over_directions_N_per_m": 0.1, "outer_atoms_move_out_from_slab_middle_A": {"H": -0.05}, "moment_within_spheres_of_topmost_atoms_μB": {"Co": 2.55}, "their_moment_within_spheres_in_the_crystal_μB": {"Co": 2.55}}, "ground_state": {"method": "r²SCAN+rVV10", "program": "dft", "energy_above_hull_meV_per_atom": 216, "magnetic_order": "ferromagnetic", "kind_of_order_is_decided_in_this_method": false}, "notes_on_the_results": {"notes": ["The remaining notes are on the crystal's structure and ground state.", "Its volume ends 6% smaller than in the measured structure from which it began. The calculation leaves out thermal and zero-point expansion.", "The magnetic order is undecided, since the lowest states are too close to rank with confidence. The spins lie 7.6 Å or more apart and hardly couple, so they would be paramagnetic at all but the lowest temperatures."]}, "run_times": {"this_property": ["The learned potential PET-OMat, first guess at the structure, which DFT may not use (53 atoms): 30 s on 4 vCPUs (AMD EPYC).", "The learned potential PET-OMat, screening and relaxations of candidate slabs, 6 runs: from 10 s (at most 96 atoms) to 19 min (at most 200 atoms, 12 faces) on 16 vCPUs, summing to 31 min.", "r²SCAN+rVV10 relaxation in a fixed cell, 6 runs (spin-polarised, cell with vacuum): from 2.0 min (106 atoms, 4 k-points, 11 steps) to 2.8 min (159 atoms, 6 k-points, 11 steps) on 16 vCPUs (AMD EPYC), summing to 15 min.", "r²SCAN+rVV10 single point, 12 runs (spin-polarised): from 20 s (53 atoms, 24 k-points) to 2.1 min (159 atoms, 6 k-points, cell with vacuum) on 16 vCPUs (AMD EPYC), summing to 12 min.", "r²SCAN+rVV10 single point with band energies, 4 runs (spin-polarised): from 18 s (53 atoms, 18 k-points, bands at 1 k-point) to 3.1 min (159 atoms, 6 k-points, bands at 17 k-points, cell with vacuum) on 16 vCPUs (AMD EPYC), summing to 9.4 min.", "HSE06 single point with band energies (53 atoms, 18 k-points, bands at 1 k-point, spin-polarised): 62 s on 32 vCPUs (AMD EPYC).", "HSE06 single point, 3 runs (106 atoms, 4 k-points, spin-polarised, cell with vacuum): 4.1 to 5.3 min each on 16 vCPUs (AMD EPYC), summing to 14 min.", "Together these used 22 vCPU-hours.", "These runs were for 3 cuts of its faces together."]}}